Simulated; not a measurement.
{"formula": "Rb3CeAc2Te6", "space_group": "C2/m", "property": "magnetic ordering temperature, exchange couplings and magnons", "method": {"name": "r²SCAN+rVV10 fit to collinear orders' energies, with a classical Monte Carlo", "program": "The DFT code and UppASD 6.0.2", "known_error": "Our tests had too few crystals with such spins to give its error."}, "notes": ["These values belong to the calculated collinear order, which may well not be the real one, and another order would have others.", "The couplings are from the energies of collinear orders, with the relaxed crystal held. 10 runs were made, in cells of up to 24 atoms. The k-meshes have 12 points.", "The remaining notes are on the crystal's structure and ground state.", "r²SCAN leaves the 4f electron of trivalent Ce at the Fermi level, which can make an insulator a metal. A partly filled 4f shell has several states in r²SCAN, and a calculation can end in one that is up to 0.1 eV per atom above the lowest.", "r²SCAN+rVV10 can choose the wrong magnetic order, or give one to a crystal that really has none."], "caution": "Some of these results are doubtful; see the notes after them.", "structure": {"cell": {"a": 8.296, "b": 14.369, "c": 8.875, "beta": 108.17}, "sites": [["Rb", "2a", 0, 0, 0], ["Rb", "4g", 0, 0.3311, 0], ["Ce", "2d", 0, 0.5, 0.5], ["Ac", "4h", 0, 0.1664, 0.5], ["Te", "4i", 0.2477, 0, 0.7143], ["Te", "8j", 0.2331, 0.338, 0.7136]], "relaxed_in": "r²SCAN+rVV10", "starting_structure": "a calculated one from the Alexandria database"}, "values": {"curie_temperature_K": null}, "ground_state": {"method": "r²SCAN+rVV10", "program": "dft", "energy_above_hull_meV_per_atom": 3, "magnetic_order": "ferromagnetic", "kind_of_order_is_decided_in_this_method": false}, "notes_on_the_results": {"notes": ["The fit is too poor for any of the figures below to be given as a value. Such a misfit comes from couplings of more than two spins, from orbitals that are filled differently in different orders, or from longer couplings than could be fitted.", "They are fitted to E = −Σ J e·e over pairs of unit vectors, so a positive J favours parallel spins. There are 3 couplings, out to 8.9 Å, which take in those of longer bonds. Of the couplings, 1 is too small to tell from none, and taken as none. The fit misses the energies by 0.01 meV per spin, where those energies span 0.04 meV per spin. The spins are Ce 1.0 μB, by the orders' net moments. Spin–orbit coupling is left out, and the functional describes the f moments of Ce badly, so what follows may be far from the truth.", "No coupling reaches 0.01 meV, so its spins are as good as free, and there are no values.", "The remaining notes are on the crystal's structure and ground state.", "The magnetic order is undecided, since the lowest states are too close to rank with confidence. The spins lie 8.3 Å or more apart and hardly couple, so they would be paramagnetic at all but the lowest temperatures.", "Beside the open 4f shell of trivalent Ce, the gap in r²SCAN+rVV10 usually opens at the 4f levels, and one of this size was typically a third of HSE06's in our tests."]}, "run_times": {"this_property": ["r²SCAN+rVV10 single point, 10 runs (24 atoms, 12 k-points, spin-polarised): 71 s to 2.5 min each on 16 vCPUs (Intel Xeon), summing to 17 min."]}}